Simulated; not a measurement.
{"formula": "Ba4Ag3Ge20", "space_group": "Pm-3n", "property": "sound speeds, the Debye temperature, and rough estimates of the thermal conductivity", "method": {"name": "Christoffel's equation for sound, starting from the crystal as relaxed in rVV10", "program": "VASP 6.6.1", "in_general": "The elastic constants, from strained cells in the ground state's own method, give the speeds and the Debye temperature. Cahill's model gives the conductivity of a glass, and Slack's formula a rough one for the crystal, with no scattering calculated and the anharmonicity guessed from Poisson's ratio. In our test on 51 measured crystals, with r²SCAN's elastic constants, Slack's was typically off by a factor of 2.6, either way. The ground state's own program gives the stresses. Our own scripts fit the elastic constants to them, and apply the published formulas."}, "caution": "Some of these results are doubtful; see the notes after them.", "structure": {"cell": {"a": 11.095}, "sites": [["Ba", "2a", 0, 0, 0], ["Ba", "6c", 0.25, 0, 0.5], ["Ag", "6d", 0.25, 0.5, 0], ["Ge", "16i", 0.1829, 0.1829, 0.1829], ["Ge", "24k", 0, 0.1151, 0.3082]], "relaxed_in": "rVV10", "starting_structure": "a calculated one from the Materials Project"}, "values": {"longitudinal_sound_speed_of_a_polycrystal_in_km/s": null, "shear_sound_speed_of_a_polycrystal_in_km/s": null, "Debye_mean_of_the_sound_speeds_in_km/s": null, "highest_sound_speed_in_any_direction_in_km/s": null, "lowest_sound_speed_in_any_direction_in_km/s": null, "acoustic_impedance_of_a_polycrystal_in_MRayl": null, "Debye_temperature_from_the_elastic_constants_in_K": null, "least_lattice_thermal_conductivity_at_300_K_by_Cahill's_model_in_W/(m_K)": null, "lattice_thermal_conductivity_at_300_K_by_Slack's_formula_in_W/(m_K)": null}, "notes_on_the_results": {"notes": ["Sound, from the elastic constants by VASP's rVV10: not settled, since a strained cell's calculation failed."]}, "run_times": {"this_calculation": ["The learned potential PET-OMat, finite-difference Hessian to precondition DFT's relaxation (54 atoms): 19 s on 4 vCPUs (AMD EPYC).", "VASP, rVV10 relaxation in a fixed cell for the elastic constants, unfinished (54 atoms, 6×6×6 k-mesh): 10 h on 32 vCPUs (Intel Xeon).", "Together these used 320 vCPU-hours."]}}